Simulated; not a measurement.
{"film": "organosilicate glass (SiCOH) with two methyl groups to three Si", "gas": "HF", "method": "Plane-wave PAW DFT in VASP 6.6.1, at Γ, in fixed periodic cells with one neutral molecule or atom of the gas. The learned potential PET-MAD-S 1.6, with D3, proposed the sites and paths, and chose the optimiser's steps. Any structure here was then relaxed on r²SCAN+rVV10's own forces, with a cutoff of 400 eV and VASP's standard PAW datasets for most non-metals. Those settings also gave the vibrations, and leave multiple bonds such as N₂'s about 1% too long. Energies are single points at those structures, with more accurate datasets and a cutoff of 600 eV, in r²SCAN+rVV10, rev-vdW-DF2, PBE0-D3(BJ) and r²SCAN. The last lacks long-range dispersion, and any of them may prefer another site or path than the first's. Spin is assumed to be absent. Energies have no zero-point or thermal term, unless they say so.", "cells": "The film is modelled by 5 periodic cells, with no surface, which were chosen from 12 for a low energy and a wide gap. Each was built from chosen groups, with no dangling bond, by Wooten, Winer and Weaire's bond switching on our own rough springs, at a chosen 1.45 g/cm³, so its chemistry is assumed, and a deposited film has more defects. The learned potential PET-MAD-S 1.6 then relaxed each, with or without a brief anneal, and kept whichever of 50 or more local disturbances lowered it, and r²SCAN+rVV10 relaxed it to zero stress. This case tried 5 of them, with their atoms relaxed again in VASP.", "check_against_measurements": "This case has no verdict of its own. r²SCAN+rVV10's medians, with zero-point energy, were compared with measurements by marks that were set beforehand. Plain, melt-quenched amorphous SiO₂ passes, against silica glass. For He, Ne, H₂, O₂, Ar and N₂ the barriers to diffusion are off by 0.11 eV (14%) on average, and the permeabilities, at 200 to 1,000 °C, by a factor of 5. With Kr too, the permeabilities' activation energies are off by 0.16 eV (19%). Ar's barriers are too high, and O₂'s and N₂'s too low. SiO₂ of ordinary density that was built by bond switching is too open: its permeabilities are about 30 times too high, and their activation energies just miss their mark of 25%. A looser set of four barriers to diffusion, whose real films may differ from these cells, is off by 44%, and misses its mark of 35%. He's in amorphous ZrSiO₄ is within 1%, and water's is too low by under 10% in SiO₂ and by about a quarter in porous SiCOH, but H₂'s in hydrogenated carbon is six times too high. Against membranes that probably have pores or defects, with no mark, the activation energies of He and H₂ in SiC:H are six to eight times too high, and in the most methylated SiCOH, He's is about 20% too high and CO₂'s a third of the measured one. So a deposited film may pass a gas far more easily than these cells do.", "known_errors": "These are of the barrier to permeation in r²SCAN+rVV10, with percentages of the values' mean size. A case's cells scatter by 0.42 eV (37%) on average, as a standard deviation, so a median of five is itself rough. In cells of 22 films, nearly all of light elements, eight k-points or single points in a second code (our DFT code) each moved it by under 0.01 eV (under 1%) on average. Relaxing at the final settings moved it by 0.02 eV (1%), mostly through one cell that fell by a fifth. In the learned potential, eight copies of the cell with one molecule lowered it by 0.04 eV (3%) on average, and by up to 0.12 eV, in the 20 that converged. A harder search from another seed gave the same value, to 0.03 eV, in 24 of 28 cells, a lower one in two, a higher one in one, and no path in one. ", "film_alone": {"atoms_in_a_cell": {"Si": 27, "C": 18, "O": 45, "H": 54}, "density_g_per_cm3": 1.61, "median_gap_at_Γ_eV": {"r²SCAN+rVV10": 6.12, "rev-vdW-DF2": 5.34, "PBE0-D3(BJ)": 7.88, "r²SCAN": 6.26}}, "definitions": "A cell's path is the lowest that was found on which the gas can go on without end, in any one direction, through the periodic film. A window is a narrow place between two voids, and a top is a maximum of the energy along a path. The barrier to permeation is the highest top's energy minus the free gas's, and is negative where the whole path lies below that. The barrier to diffusion is that top's energy minus the cell's lowest site's, for a gas that has come to equilibrium among the sites. The gas has to stay whole, with no new covalent bond, though it may bind to a metal's ion, and H₂O, NH₃, HF and H₂ to any cation. Nothing here includes pinholes, cracks, grain boundaries, pores wider than a cell or transport after a reaction, any of which can carry far more in a real film. The potential searched the windows, dropping any hop in which the gas reacts, and it alone shows that a path joins up. DFT converged those of its tops that could be the highest, and their rivals, and then relaxed to both sides of the highest. A ring is a loop of the film's bonds at that top. The gas is followed in straight lines from the top to the minima on both sides, and may cross the smallest ring well before or after the top, which counts only if that ring is still whole. A larger ring is also named if one was found around the gas at the top. A top's lowest vibration is taken for the one along the path, and is left out. The gas's vibrations are harmonic, with the film held. One whose force constant is negative or under 0.05 eV/Å² is listed as soft, and is raised to that wherever it's used. The film's strain energy is that of its atoms as they stand, with the gas taken away, minus the relaxed film's. Two of the film's atoms count as bonded up to 0.33 Å beyond their covalent radii's sum, but not a metal to a metal, Si or Ge, nor two cations that only share an edge. A bond is listed as broken or made only if their distance also changes by more than 0.5 Å.", "cells_with_a_value": 5, "doubts": ["Some of these results are doubtful; see the notes after them."], "median_barrier_to_permeation_eV": {"r²SCAN+rVV10": -0.21, "rev-vdW-DF2": -0.15, "PBE0-D3(BJ)": -0.15, "r²SCAN": -0.11}, "methods_with_dispersion_agree_on_that": {"on_the_sign": true, "spread_eV": 0.06, "as_a_percent_of_r²SCAN+rVV10's": 29}, "median_barrier_to_diffusion_eV": {"r²SCAN+rVV10": 0.36, "rev-vdW-DF2": 0.41, "PBE0-D3(BJ)": 0.34, "r²SCAN": 0.35}, "r²SCAN+rVV10's_medians_with_the_gas's_zero-point_energy_eV": {"permeation": -0.19, "diffusion": 0.32}, "rough_permeability": {"about": "By transition-state theory at each cell's highest top alone: (kT/h) × (q_top/q_gas) × exp(−E/kT) × L²/(3V) ÷ RT. E is the barrier to permeation with no zero-point energy, L the path's repeat and V the cell's volume. q_top is the partition function of the gas's vibrations there, less the lowest, and q_gas the free ideal gas's in a unit volume, both from the bottoms of their wells. Every method takes r²SCAN+rVV10's vibrations. For a dilute gas, the flux through a film is this times the difference in pressure, divided by the thickness. It leaves out other paths and tops, tunnelling, the film's own motion and any change in the film on heating. It's therefore uncertain by a power of ten at best, and by many where the barrier is high, the film is cold or the cells differ. At 25 °C the median cell's lowest site would be half full at about 1e3 Pa, above which the gas isn't dilute and this may not hold.", "median_log10_of_mol_per_m_s_Pa": {"25 °C": {"r²SCAN+rVV10": -10.1, "rev-vdW-DF2": -11.5, "PBE0-D3(BJ)": -11.4, "r²SCAN": -12.0}, "200 °C": {"r²SCAN+rVV10": -11.3, "rev-vdW-DF2": -12.1, "PBE0-D3(BJ)": -12.1, "r²SCAN": -12.5}, "400 °C": {"r²SCAN+rVV10": -11.8, "rev-vdW-DF2": -12.4, "PBE0-D3(BJ)": -12.3, "r²SCAN": -12.6}}, "r²SCAN+rVV10's_in_each_cell": {"25 °C": [-14.2, -10.0, -10.1, -9.9, -11.2], "200 °C": [-14.6, -11.1, -11.3, -10.9, -12.2], "400 °C": [-14.7, -11.6, -11.8, -11.3, -12.6]}}, "by_cell": {"cell 1": {"search": "The potential tried 73 windows and relaxed 100 hops among 111 sites, in 49,330 force calls. The path repeats after 12.1 Å. DFT was run at 3 of its 7 tops, and at 6 of rival paths.", "highest_top": {"energy_above_the_free_gas_eV": {"r²SCAN+rVV10": -0.1, "rev-vdW-DF2": 0.03, "PBE0-D3(BJ)": 0.02, "r²SCAN": 0.05}, "r²SCAN+rVV10": {"it_is": "the highest of a few structures that were relaxed across the path, as no saddle converged near the proposed one", "zero-point_energy_above_the_free_gas's_eV": 0.08, "gas's_wavenumbers_per_cm": [140, 260, 740, 910, 3270], "gas's_bonds_Å": [0.964], "nearest_contacts_Å": "H···O 1.56, F···H 2.22, F···H 2.42, F···H 2.46, H···Si 2.48, F···H 2.51", "gas's_Bader_charge": -0.05, "from_its_centre_to_the_untouched_film's_nearest_atom_Å": 1.49, "film's_largest_move_Å": "H 1.06", "film's_strain_energy_eV": 0.34, "film's_bonds_changed": "none", "gas's_atoms_from_its_centre_Å": "F -0.01 -0.01 0.05; H 0.24 0.23 -0.85", "film's_atoms_within_4_Å_of_that_centre": "H -0.46 -2.04 0.83; O 0.73 1.04 -2.09; H 1.14 -0.93 1.97; H -1.60 -1.81 -0.49; H 1.28 1.89 1.06; H -2.27 1.33 -0.28; H -1.45 1.94 1.16; C -1.09 -2.56 0.11; H 2.59 1.03 0.23; C 2.05 1.98 0.29; Si 1.30 2.41 -1.34; C -2.12 2.22 0.33; C 1.69 -1.70 2.52; H -0.09 -1.62 -3.22; O 0.06 3.42 -1.18; H 1.92 -2.50 1.80; H -1.86 -3.12 0.65; Si 0.49 0.71 -3.69; O 1.03 -3.19 -1.80; H -1.56 -0.65 -3.50; Si -0.17 -3.79 -0.87; H 0.76 1.27 3.64; H 2.75 2.76 0.58; C -0.52 -0.81 -3.83; Si -1.45 3.64 -0.62"}}, "barrier_to_diffusion_eV": {"r²SCAN+rVV10": 0.43, "rev-vdW-DF2": 0.52, "PBE0-D3(BJ)": 0.48, "r²SCAN": 0.47}}, "cell 2": {"search": "The potential tried 75 windows and relaxed 100 hops among 92 sites, in 51,397 force calls. The path repeats after 18.0 Å. DFT was run at 7 of its 15 tops, and at 9 of rival paths.", "highest_top": {"energy_above_the_free_gas_eV": {"r²SCAN+rVV10": -0.22, "rev-vdW-DF2": -0.15, "PBE0-D3(BJ)": -0.16, "r²SCAN": -0.12}, "r²SCAN+rVV10": {"it_is": "a converged saddle", "zero-point_energy_above_the_free_gas's_eV": 0.03, "gas's_wavenumbers_per_cm": [60, 90, 130, 310, 3960], "gas's_bonds_Å": [0.935], "nearest_contacts_Å": "H···H 1.87, H···C 2.33, F···H 2.34, F···H 2.36, H···H 2.38, H···H 2.42", "gas's_Bader_charge": -0.03, "from_its_centre_to_the_untouched_film's_nearest_atom_Å": 2.19, "film's_largest_move_Å": "H 0.28", "film's_strain_energy_eV": 0.05, "film's_bonds_changed": "none", "gas's_atoms_from_its_centre_Å": "F 0.01 -0.01 -0.04; H -0.11 0.25 0.85", "film's_atoms_within_4_Å_of_that_centre": "H -2.20 -0.56 -0.59; H 1.42 -0.18 -1.93; H 0.57 0.24 2.59; H 0.10 -1.48 2.52; H 0.62 2.96 0.61; C -0.06 -0.53 3.05; H -1.11 -0.25 2.95; H -0.62 -3.01 -0.88; H 1.85 2.11 1.57; H 0.20 2.34 2.22; C -3.16 -0.14 -0.91; C 1.00 2.80 1.62; C 2.30 -0.58 -2.43; O -2.50 2.37 0.26; H -2.51 -1.87 1.65; O -1.88 1.98 -2.27; H 2.58 -1.52 -1.94; Si -2.99 1.68 -1.13; H 3.11 0.14 -2.29; H 3.41 -0.25 1.95; H -3.91 -0.38 -0.15; H -3.44 -0.63 -1.84"}}, "barrier_to_diffusion_eV": {"r²SCAN+rVV10": 0.35, "rev-vdW-DF2": 0.41, "PBE0-D3(BJ)": 0.33, "r²SCAN": 0.33}, "the_step_across_that_top_in_r²SCAN+rVV10": {"gas's_move_Å": 1.7, "film's_largest_move_Å": 0.3, "smallest_ring_found_that_the_gas_passes_through": "our search found none, but can miss a large one", "top_above_the_minima_on_its_two_sides,_at_the_relaxations'_settings_eV": [0.16, 0.02]}}, "cell 3": {"search": "The potential tried 74 windows and relaxed 124 hops among 123 sites, in 68,448 force calls. The path repeats after 12.3 Å. DFT was run at 7 of its 15 tops, and at 9 of rival paths. It found a dip beside the highest, and so searched on beyond that.", "highest_top": {"energy_above_the_free_gas_eV": {"r²SCAN+rVV10": -0.23, "rev-vdW-DF2": -0.15, "PBE0-D3(BJ)": -0.15, "r²SCAN": -0.11}, "r²SCAN+rVV10": {"it_is": "a converged saddle", "zero-point_energy_above_the_free_gas's_eV": 0.02, "gas's_wavenumbers_per_cm": [60, 100, 110, 230, 3970], "gas's_bonds_Å": [0.935], "nearest_contacts_Å": "H···H 2.10, F···H 2.38, H···C 2.41, H···H 2.43, H···O 2.46, F···H 2.54", "gas's_Bader_charge": -0.02, "from_its_centre_to_the_untouched_film's_nearest_atom_Å": 1.93, "film's_largest_move_Å": "H 1.92", "film's_strain_energy_eV": 0.06, "film's_bonds_changed": "none", "gas's_atoms_from_its_centre_Å": "F 0.02 0.02 0.04; H -0.31 -0.43 -0.71", "film's_atoms_within_4_Å_of_that_centre": "H 0.36 -1.28 2.00; H 1.39 1.62 -1.38; H -1.88 -1.83 -0.69; H 2.64 -0.71 0.09; H -2.37 1.59 0.70; H 2.69 0.76 1.06; O -0.37 -0.08 -3.15; H -1.13 2.85 0.83; H -0.64 -2.63 -1.70; C -1.64 -2.18 -1.70; C 3.23 -0.16 0.83; C 1.67 1.70 -2.44; C 0.25 -1.57 3.05; C -2.08 2.49 1.26; O 1.97 -1.16 -2.66; Si 1.23 0.15 -3.31; Si -1.78 -0.87 -2.99; H -1.88 2.20 2.29; H 3.27 -0.76 1.75; O -2.91 0.22 -2.61; O -2.29 -0.41 3.18; H 1.12 2.54 -2.88"}}, "barrier_to_diffusion_eV": {"r²SCAN+rVV10": 0.3, "rev-vdW-DF2": 0.3, "PBE0-D3(BJ)": 0.3, "r²SCAN": 0.29}, "the_step_across_that_top_in_r²SCAN+rVV10": {"gas's_move_Å": 0.7, "film's_largest_move_Å": 0.8, "top_above_the_minima_on_its_two_sides,_at_the_relaxations'_settings_eV": [0.03, 0.11]}}, "cell 4": {"search": "The potential tried 75 windows and relaxed 67 hops among 103 sites, in 36,595 force calls. The path repeats after 12.3 Å. DFT was run at 6 of its 10 tops, and at 10 of rival paths.", "highest_top": {"energy_above_the_free_gas_eV": {"r²SCAN+rVV10": -0.21, "rev-vdW-DF2": -0.19, "PBE0-D3(BJ)": -0.17, "r²SCAN": -0.12}, "r²SCAN+rVV10": {"it_is": "a converged saddle", "zero-point_energy_above_the_free_gas's_eV": 0.02, "gas's_wavenumbers_per_cm": [40, 60, 70, 230, 4020], "gas's_bonds_Å": [0.933], "nearest_contacts_Å": "H···H 2.20, H···H 2.37, H···H 2.51, F···H 2.52, H···H 2.88, H···C 2.88", "gas's_Bader_charge": -0.02, "from_its_centre_to_the_untouched_film's_nearest_atom_Å": 2.43, "film's_largest_move_Å": "H 0.23", "film's_strain_energy_eV": 0.02, "film's_bonds_changed": "none", "gas's_atoms_from_its_centre_Å": "F -0.05 -0.01 -0.01; H 0.85 0.21 0.11", "film's_atoms_within_4_Å_of_that_centre": "H 0.09 0.44 -2.48; H 0.48 2.48 1.13; H 2.23 -0.97 1.37; H -1.44 2.25 -1.53; H 2.18 1.99 0.93; C 1.51 2.67 1.46; C 2.92 -1.68 0.91; H -0.54 -1.77 3.00; H 2.34 -2.57 0.63; H 3.34 -1.24 0.00; C 0.45 0.71 -3.49; H -3.11 1.78 -1.14; H -2.02 1.24 2.95; H 1.57 2.44 2.53; C -2.49 2.55 -1.61"}}, "barrier_to_diffusion_eV": {"r²SCAN+rVV10": 0.37, "rev-vdW-DF2": 0.33, "PBE0-D3(BJ)": 0.34, "r²SCAN": 0.35}, "the_step_across_that_top_in_r²SCAN+rVV10": {"gas's_move_Å": 2.0, "film's_largest_move_Å": 0.5, "smallest_ring_found_that_the_gas_passes_through": "our search found none, but can miss a large one", "top_above_the_minima_on_its_two_sides,_at_the_relaxations'_settings_eV": [0.1, 0.05]}}, "cell 5": {"search": "The potential tried 74 windows and relaxed 97 hops among 104 sites, in 55,721 force calls. The path repeats after 12.1 Å. DFT was run at 12 of its 16 tops, and at 4 of rival paths.", "highest_top": {"energy_above_the_free_gas_eV": {"r²SCAN+rVV10": -0.21, "rev-vdW-DF2": -0.1, "PBE0-D3(BJ)": -0.08, "r²SCAN": -0.08}, "r²SCAN+rVV10": {"it_is": "a converged saddle", "zero-point_energy_above_the_free_gas's_eV": 0.04, "gas's_wavenumbers_per_cm": [90, 100, 200, 540, 3890], "gas's_bonds_Å": [0.938], "nearest_contacts_Å": "H···O 2.08, H···O 2.13, F···H 2.37, F···H 2.40, H···Si 2.48, F···H 2.48", "gas's_Bader_charge": -0.04, "from_its_centre_to_the_untouched_film's_nearest_atom_Å": 1.94, "film's_largest_move_Å": "H 0.57", "film's_strain_energy_eV": 0.1, "film's_bonds_changed": "none", "gas's_atoms_from_its_centre_Å": "F -0.02 0.00 0.04; H 0.39 -0.06 -0.80", "film's_atoms_within_4_Å_of_that_centre": "H 0.28 0.31 2.38; H -2.38 -0.10 -0.41; H -1.40 0.70 1.99; H -1.32 -2.26 -0.89; O 1.62 -1.50 -1.77; O 1.36 1.02 -2.29; C -0.75 0.29 2.76; H 2.97 0.64 0.11; C -2.95 0.82 -0.46; H -2.77 1.40 0.45; O -0.97 2.24 -2.13; Si 2.47 -0.17 -2.13; C -1.06 -2.49 -1.93; H -1.35 -1.65 -2.57; H 1.78 -2.07 2.07; O -1.29 -2.54 2.13; Si 0.16 1.67 -3.15; Si 0.73 -2.84 -2.09; C 3.58 0.30 -0.74; Si -2.56 1.84 -1.94; Si -1.24 -1.39 3.30; H 0.57 2.97 2.29; H -0.80 0.94 3.64"}}, "barrier_to_diffusion_eV": {"r²SCAN+rVV10": 0.36, "rev-vdW-DF2": 0.44, "PBE0-D3(BJ)": 0.43, "r²SCAN": 0.38}, "the_step_across_that_top_in_r²SCAN+rVV10": {"gas's_move_Å": 2.5, "film's_largest_move_Å": 0.6, "smallest_ring_found_that_the_gas_passes_through": "our search found none, but can miss a large one", "top_above_the_minima_on_its_two_sides,_at_the_relaxations'_settings_eV": [0.25, 0.2]}}}, "notes_on_the_results": {"doubts": ["The relaxations from the two sides of cell 1's highest top ended in about the same place, so DFT hasn't shown what it joins.", "The search in cell 1 stopped at its limit, so a lower path is more likely to have been missed there.", "The search in cell 2 stopped at its limit, so a lower path is more likely to have been missed there.", "Across cell 3's highest top the gas's centre moves only 0.7 Å, so there it only turns or shifts, and a lower path may avoid that.", "The search in cell 4 stopped at its limit, so a lower path is more likely to have been missed there.", "In cell 5, r²SCAN+rVV10 confirmed no saddle at 1 of the path's tops, and slid well aside and below the proposal there, so the value may be too low.", "The search in cell 5 stopped at its limit, so a lower path is more likely to have been missed there."]}, "run_times": ["r²SCAN+rVV10 relaxation and vibrations of the free gas, in VASP (2 atoms): 341 s on 16 vCPUs (Intel Xeon).", "single points in r²SCAN+rVV10, then rev-vdW-DF2, then r²SCAN, then PBE0-D3(BJ), in VASP, 16 runs (2 to 146 atoms): 238 to 2,418 s each on 16 vCPUs (AMD EPYC, Intel Xeon).", "r²SCAN+rVV10 relaxation of the film alone, in VASP, 8 runs (144 atoms): 234 to 1,049 s each on 16 vCPUs (AMD EPYC, Intel Xeon).", "the search for sites and paths with the learned potential PET-MAD-S 1.6, 5 runs (146 atoms): 5,093 to 10,464 s each on 16 vCPUs (AMD EPYC, Intel Xeon).", "r²SCAN+rVV10 relaxation of the gas at a site, in VASP, 20 runs (146 atoms): 216 to 686 s each on 16 vCPUs (AMD EPYC, Intel Xeon).", "r²SCAN+rVV10 search for the saddle at a top, in VASP, 75 runs (146 atoms): 342 to 3,239 s each on 16 vCPUs (AMD EPYC, Intel Xeon).", "r²SCAN+rVV10 relaxations from both sides of the highest top, in VASP, 8 runs (146 atoms): 698 to 1,634 s each on 16 vCPUs (AMD EPYC, Intel Xeon).", "single points in r²SCAN+rVV10, in VASP, 10 runs (144 atoms): 246 to 448 s each on 16 vCPUs (AMD EPYC, Intel Xeon).", "r²SCAN+rVV10 vibrations of the gas in the held film, in VASP, 10 runs (146 atoms): 675 to 1,580 s each on 16 vCPUs (AMD EPYC, Intel Xeon)."]}